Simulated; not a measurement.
{"material": "amorphous SiO₂/largely crystalline HfO₂ with an oxide layer of 50% Ac and 50% Hg", "family": "dipole layers between amorphous silica and largely crystalline hafnia", "design": {"dopant": "Hg", "codopant": "Ac", "share": 50}, "added_cations_1e14_per_cm2": {"Ac": 3.63, "Hg": 3.63}, "method": "Learned potentials made this structure. NEP89 quenched the two films, and PET-MAD relaxed them, and then, with every mass set to 25 u, melted the middle of the stack at 5000 K, held it at 3200 K for 4.5 ps, cooled it to 1400 K in 9 ps and then to 100 K, and relaxed it. r²SCAN at 500 eV (PAW, Γ point, dipole correction) then relaxed it for up to 12 steps, towards 0.12 eV/Å. Atoms tagged 0 stayed where the potentials put them, and those tagged 2 moved as one body. The undoped stacks' and crystalline oxides' values were calculated beforehand in the DFT code, with the same PAW files. A threshold shift is the vacuum step of a blank, which is the same stack with a layer of HfO₂, less this stack's.", "check_against_measurements": "This method missed its check: for six elements, differences between mean shifts were 0.32 V off, where 0.25 was allowed and predicting no change gives 0.44. That supports a large change's direction, and not its size. The other quantities are unchecked. No measured shift was compared for Ac. No measured shift was compared for Hg.", "limits": "There is no silicon channel, gate metal or fixed charge, and the layer was put at the interface by hand. The potentials have no explicit long-range electrostatics. PET-MAD's energies favour large dipoles more than r²SCAN's do, so it probably exaggerates differences between layers. The slab's free faces can set its gap. The melt's height is fixed by an assumed volume for each oxide, which the added thickness mostly repeats.", "note": "This is one small glass. Its step scatters from glass to glass by 0.6 to 1.2 V, depending on the layer, so only the mean of many is a prediction. A state's shares are as the DFT code divides it among the atoms, and another division would give other shares.", "zero_of_the_shifts": "The blank only adds HfO₂ to HfO₂, which should shift nothing, yet its vacuum step lies 0.26 ± 0.05 V from that of the stack with no layer, for an unknown cause. So the zero of these shifts is unsure by about that much, and those from the blank were mostly more negative than the measured ones.", "r2SCAN": {"vacuum_step_hafnia_less_silica_eV": -0.032, "slab_gap_eV": 1.567, "highest_filled_state_shares": {"O": 0.73, "Si": 0.0, "Hf": 0.01, "Hg": 0.23, "Ac": 0.03}, "lowest_empty_state_shares": {"O": 0.49, "Si": 0.01, "Hf": 0.02, "Hg": 0.43, "Ac": 0.04}, "threshold_shift_V": -1.664, "largest_force_left_eV_per_angstrom": 2.422, "dopants": {"Ac": {"effective_coordination_number": 5.49, "oxygen_bond_angstrom": 2.503, "share_of_its_oxygens_on_Si": 0.29, "share_of_its_oxygens_on_Hf": 0.59}, "Hg": {"effective_coordination_number": 2.85, "oxygen_bond_angstrom": 2.104, "share_of_its_oxygens_on_Si": 0.09, "share_of_its_oxygens_on_Hf": 0.73}}, "Si_O_Si_bridges": 46, "oxygens_on_one_Si": 4, "O_O_bonds": 0}, "structure_from_the_learned_potentials": {"cell_angstrom": [10.5, 10.5, 29.0], "elements": "O O O O O Si Si O O O O O O O Si O O Si O O O Si Si Si Si O O Si O O O Si O Si O O O O O O O Si O O O Si O Si O O Si Si O O Si O Si O O Si Si O O O Si O Si O O Si O Si O O O O Hf Hf O Hf Hf O O O O O O O O Hf O O Hf Hf O Hf O Hf Hf O O O Hf O Hf Hf O Hf O Hf O O O O Hf O Hf Hf O Hf O Hf O Hf O O O O O O O O O O O O O O O Hf Hf Hf O O O Hg O Hg Ac Hg O Hg O O Ac O O Ac O O O Ac", "tags": "000100001100000111100001011101001111100100100110101111101101001110011110211212212211111222212122211111211222112122121222111211122212112221212112111111111111111111", "positions_angstrom": [[8.595, 2.858, 5.018], [7.49, 2.323, 7.328], [4.572, 2.184, 7.612], [3.914, 3.892, 12.143], [8.938, 7.068, 8.269], [7.246, 3.088, 5.919], [4.482, 1.883, 6.023], [7.182, 4.684, 6.201], [7.814, 3.127, 11.437], [4.675, 0.168, 9.31], [0.291, 10.341, 7.682], [3.583, 8.041, 5.566], [9.866, 8.601, 5.976], [5.073, 6.066, 6.13], [10.054, 2.414, 5.62], [9.976, 4.65, 11.336], [1.879, 5.586, 11.857], [4.537, 1.784, 9.16], [3.081, 2.275, 9.717], [5.875, 2.416, 5.339], [7.478, 7.368, 6.167], [3.532, 6.531, 6.17], [8.811, 2.454, 8.25], [4.156, 8.16, 11.857], [6.568, 6.095, 6.704], [8.778, 3.81, 9.093], [2.195, 10.397, 10.075], [4.239, 2.462, 12.88], [2.935, 6.519, 7.69], [3.426, 5.054, 9.799], [10.207, 0.818, 5.282], [3.209, 9.513, 6.153], [4.347, 6.49, 11.941], [9.904, 8.777, 11.573], [0.221, 9.422, 12.755], [3.656, 1.203, 11.948], [8.99, 1.159, 9.166], [2.65, 5.409, 5.356], [6.499, 6.269, 8.325], [5.781, 2.392, 10.013], [4.184, 0.282, 5.778], [2.167, 3.931, 5.897], [0.966, 5.705, 9.389], [8.343, 9.506, 7.795], [10.048, 2.59, 7.23], [7.634, 6.872, 9.308], [5.856, 2.196, 12.717], [9.527, 10.202, 8.692], [7.806, 5.748, 10.512], [0.786, 3.398, 5.194], [3.413, 5.24, 11.425], [2.375, 1.331, 10.868], [9.882, 9.438, 10.066], [3.742, 8.352, 10.26], [0.551, 5.828, 10.967], [2.064, 4.099, 7.531], [3.416, 9.628, 9.323], [3.202, 8.801, 12.955], [1.741, 9.798, 5.558], [8.59, 4.29, 10.6], [8.673, 8.107, 7.0], [3.147, 9.31, 7.756], [10.349, 7.226, 11.293], [5.664, 8.781, 12.023], [7.02, 9.221, 11.29], [3.262, 2.797, 5.492], [2.335, 5.307, 8.602], [7.126, 8.282, 9.931], [7.076, 0.37, 11.169], [6.646, 1.941, 11.321], [8.34, 8.769, 12.11], [0.245, 10.005, 6.092], [3.968, 2.752, 23.916], [2.272, 1.011, 18.203], [2.51, 9.783, 20.042], [1.527, 2.751, 23.976], [8.956, 0.996, 19.809], [2.676, 4.5, 23.55], [9.176, 8.0, 21.962], [1.087, 9.815, 18.514], [0.088, 6.25, 22.452], [9.217, 9.755, 23.912], [5.074, 6.159, 20.217], [5.005, 6.162, 16.854], [5.038, 1.083, 18.345], [5.043, 9.847, 20.337], [10.346, 9.727, 20.236], [9.216, 2.755, 23.914], [6.775, 2.752, 23.969], [2.675, 1.0, 23.55], [6.456, 1.003, 22.151], [7.402, 4.461, 18.319], [7.922, 4.502, 23.543], [3.63, 4.433, 19.866], [1.526, 9.749, 23.975], [0.089, 2.752, 22.446], [9.179, 1.009, 21.958], [1.038, 2.699, 18.473], [3.638, 0.997, 19.827], [7.554, 1.166, 18.291], [2.573, 6.251, 20.044], [6.68, 9.68, 16.517], [2.675, 7.999, 23.552], [2.27, 8.041, 18.293], [1.164, 6.211, 18.573], [5.338, 6.253, 22.442], [6.452, 4.503, 22.152], [7.923, 8.001, 23.544], [1.724, 5.961, 16.365], [6.36, 2.734, 18.815], [3.928, 1.003, 21.964], [5.379, 4.515, 14.606], [6.776, 6.253, 23.967], [3.969, 9.755, 23.921], [8.934, 7.915, 19.744], [3.927, 8.006, 21.965], [3.669, 8.063, 19.84], [7.925, 1.003, 23.541], [1.204, 1.001, 22.16], [0.091, 9.75, 22.445], [10.367, 6.313, 20.265], [8.889, 4.534, 19.838], [6.965, 7.62, 14.492], [5.338, 2.752, 22.443], [10.247, 4.585, 18.356], [2.27, 4.452, 18.327], [10.318, 2.724, 20.235], [1.202, 4.503, 22.164], [1.528, 6.25, 23.982], [3.971, 6.253, 23.918], [7.825, 9.667, 19.821], [6.776, 9.753, 23.97], [7.801, 6.252, 20.112], [2.518, 2.712, 20.07], [9.173, 4.508, 21.959], [3.924, 4.506, 21.962], [9.217, 6.252, 23.923], [7.811, 2.77, 20.224], [1.204, 7.997, 22.163], [6.296, 9.928, 18.477], [5.337, 9.753, 22.446], [6.227, 6.198, 18.516], [4.87, 4.111, 18.273], [6.454, 8.003, 22.153], [10.246, 8.005, 18.142], [10.178, 4.408, 15.758], [1.025, 9.778, 16.05], [1.575, 7.859, 15.829], [1.84, 0.225, 13.795], [8.72, 1.445, 15.139], [10.253, 0.956, 18.28], [5.309, 8.02, 15.91], [3.524, 2.272, 14.29], [1.01, 2.992, 16.401], [8.65, 8.31, 15.928], [8.91, 5.868, 15.134], [7.647, 7.611, 18.018], [3.617, 4.241, 16.038], [5.068, 2.735, 20.385], [5.131, 8.179, 18.49], [1.155, 1.648, 11.8], [7.015, 5.536, 13.629]]}, "structure_after_r2SCAN": {"cell_angstrom": [10.5, 10.5, 29.0], "elements": "O O O O O Si Si O O O O O O O Si O O Si O O O Si Si Si Si O O Si O O O Si O Si O O O O O O O Si O O O Si O Si O O Si Si O O Si O Si O O Si Si O O O Si O Si O O Si O Si O O O O Hf Hf O Hf Hf O O O O O O O O Hf O O Hf Hf O Hf O Hf Hf O O O Hf O Hf Hf O Hf O Hf O O O O Hf O Hf Hf O Hf O Hf O Hf O O O O O O O O O O O O O O O Hf Hf Hf O O O Hg O Hg Ac Hg O Hg O O Ac O O Ac O O O Ac", "tags": "000100001100000111100001011101001111100100100110101111101101001110011110211212212211111222212122211111211222112122121222111211122212112221212112111111111111111111", "positions_angstrom": [[8.595, 2.858, 5.018], [7.49, 2.323, 7.328], [4.572, 2.184, 7.612], [4.062, 3.925, 12.268], [8.938, 7.068, 8.269], [7.246, 3.088, 5.919], [4.482, 1.883, 6.023], [7.182, 4.684, 6.201], [7.857, 3.054, 11.307], [4.611, 0.168, 9.332], [0.291, 10.341, 7.682], [3.583, 8.041, 5.566], [9.866, 8.601, 5.976], [5.073, 6.066, 6.13], [10.054, 2.414, 5.62], [9.98, 4.626, 11.343], [1.903, 5.456, 11.878], [4.506, 1.777, 9.14], [3.062, 2.331, 9.653], [5.875, 2.416, 5.339], [7.478, 7.368, 6.167], [3.532, 6.531, 6.17], [8.811, 2.454, 8.25], [4.116, 8.189, 11.816], [6.568, 6.095, 6.704], [8.843, 3.84, 9.032], [2.083, 10.465, 9.95], [4.295, 2.286, 12.687], [2.935, 6.519, 7.69], [3.442, 5.015, 9.793], [10.207, 0.818, 5.282], [3.209, 9.513, 6.153], [4.295, 6.512, 11.907], [9.968, 8.776, 11.506], [0.265, 9.409, 12.7], [3.528, 1.166, 11.79], [8.997, 1.164, 9.172], [2.65, 5.409, 5.356], [6.499, 6.269, 8.325], [5.806, 2.383, 9.9], [4.184, 0.282, 5.778], [2.167, 3.931, 5.897], [0.983, 5.691, 9.416], [8.343, 9.506, 7.795], [10.048, 2.59, 7.23], [7.65, 6.831, 9.301], [5.871, 2.003, 12.478], [9.527, 10.202, 8.692], [7.838, 5.701, 10.476], [0.786, 3.398, 5.194], [3.448, 5.205, 11.407], [2.254, 1.394, 10.736], [9.948, 9.396, 10.006], [3.561, 8.373, 10.264], [0.574, 5.784, 10.996], [2.064, 4.099, 7.531], [3.33, 9.654, 9.316], [3.197, 8.789, 12.985], [1.741, 9.798, 5.558], [8.639, 4.266, 10.543], [8.673, 8.107, 7.0], [3.147, 9.31, 7.756], [10.429, 7.215, 11.312], [5.543, 8.964, 11.825], [7.019, 9.188, 11.255], [3.262, 2.797, 5.492], [2.335, 5.307, 8.602], [7.142, 8.214, 9.946], [7.158, 0.306, 10.968], [6.729, 1.85, 11.128], [8.412, 8.87, 12.061], [0.245, 10.005, 6.092], [4.03, 2.644, 22.753], [2.36, 0.878, 17.008], [2.602, 9.69, 18.899], [1.588, 2.643, 22.814], [8.994, 0.918, 18.686], [2.737, 4.392, 22.388], [9.238, 7.892, 20.8], [1.124, 9.673, 17.407], [0.149, 6.142, 21.29], [9.278, 9.647, 22.75], [5.149, 6.196, 19.044], [5.603, 5.857, 15.296], [5.126, 1.009, 17.153], [5.146, 9.659, 19.092], [10.384, 9.585, 19.097], [9.278, 2.647, 22.752], [6.836, 2.644, 22.807], [2.736, 0.892, 22.387], [6.517, 0.895, 20.989], [7.56, 4.398, 17.17], [7.983, 4.394, 22.381], [3.663, 4.352, 18.789], [1.588, 9.641, 22.812], [0.151, 2.644, 21.284], [9.24, 0.9, 20.796], [1.105, 2.562, 17.426], [3.748, 0.87, 18.631], [7.639, 1.074, 17.126], [2.621, 6.16, 18.884], [6.954, 9.778, 15.3], [2.737, 7.891, 22.39], [2.264, 7.932, 17.156], [1.162, 6.16, 17.426], [5.399, 6.145, 21.28], [6.513, 4.395, 20.99], [7.984, 7.893, 22.382], [1.695, 5.939, 15.37], [6.406, 2.678, 17.524], [3.99, 0.895, 20.802], [6.446, 3.042, 15.072], [6.837, 6.145, 22.805], [4.03, 9.647, 22.759], [8.948, 7.857, 18.657], [3.988, 7.898, 20.803], [3.72, 7.982, 18.648], [7.986, 0.895, 22.379], [1.265, 0.893, 20.998], [0.152, 9.642, 21.283], [10.385, 6.173, 19.13], [9.0, 4.396, 18.696], [6.821, 7.401, 13.59], [5.399, 2.644, 21.281], [10.363, 4.408, 17.223], [2.336, 4.319, 17.219], [10.38, 2.644, 19.128], [1.263, 4.395, 21.002], [1.59, 6.142, 22.82], [4.033, 6.145, 22.756], [7.901, 9.656, 18.753], [6.838, 9.645, 22.808], [7.839, 6.115, 18.944], [2.588, 2.57, 18.9], [9.234, 4.4, 20.797], [3.986, 4.398, 20.8], [9.278, 6.144, 22.761], [7.848, 2.674, 18.999], [1.265, 7.888, 21.001], [6.438, 9.798, 17.313], [5.399, 9.645, 21.284], [6.407, 6.068, 17.443], [4.973, 4.262, 17.273], [6.515, 7.895, 20.991], [10.206, 7.812, 17.063], [10.267, 4.168, 14.755], [0.877, 9.55, 15.35], [1.984, 7.788, 14.399], [1.542, 0.794, 13.875], [7.31, 1.19, 14.746], [10.33, 0.898, 17.197], [5.476, 7.974, 15.002], [3.663, 2.079, 14.11], [1.161, 2.742, 15.232], [8.915, 8.241, 14.844], [9.021, 5.698, 14.381], [7.514, 7.763, 17.073], [3.71, 4.379, 15.225], [5.137, 2.645, 19.182], [5.025, 8.209, 17.031], [1.038, 1.848, 11.598], [7.001, 4.992, 13.596]]}, "run_times": ["melt and quench of 2 cells with the learned potential PET-MAD, 64 runs (162 atoms): 2,187 to 12,971 s each on 4 vCPUs (AMD EPYC, Intel Xeon).", "r²SCAN relaxation, 117 runs (162 atoms): 395 to 4,771 s each on 16 vCPUs (AMD EPYC, Intel Xeon).", "HSE06 single point (162 atoms): 1,364 s on 16 vCPUs (AMD EPYC)."]}